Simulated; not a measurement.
{"formula": "Na6CuF8", "space_group": "I4/mmm", "property": "Bader charges", "method": {"name": "r²SCAN+U (U = 3 eV on Cu), with Bader's analysis of the density", "program": "our DFT code", "known_error": "In our tests on over 100 crystals, our DFT code's and VASP's mean charges of an element differed by 0.01 e in the median, and by about 0.3 e at most, in perchlorates, where our DFT code's match a calculation with all the electrons."}, "notes": ["Sites are numbered by element in the order of the structure's list, and are given only where an element's atoms differ by 0.05 e or more.", "A Bader charge is not an oxidation state: in a salt it's usually smaller, and in an alloy it also counts how the atoms share the space.", "Our own script averages the atoms' charges, and gives any maximum of the density on a bond between two like atoms of a non-metal or metalloid to those atoms.", "The remaining notes are on the crystal's structure and ground state.", "In our tests on five chlorides and bromides, the gap in r²SCAN with a U was up to 1.5 eV too narrow. We have tested no fluoride, whose gap may be several eV too narrow.", "r²SCAN+U can choose the wrong magnetic order, or give one to a crystal that really has none.", "With a U, an order of the d orbitals can distort a crystal far more than it really does."], "caution": "The crystal's structure or ground state is in some doubt; see the notes after the results.", "structure": {"cell": {"a": 6.494, "c": 9.087}, "sites": [["Na", "4c", 0, 0.5, 0], ["Na", "8f", 0.25, 0.25, 0.25], ["Cu", "2a", 0, 0, 0], ["F", "4d", 0, 0.5, 0.25], ["F", "4e", 0, 0, 0.2105], ["F", "8h", 0.2279, 0.2279, 0]], "relaxed_in": "r²SCAN+U (U = 3 eV on Cu)", "starting_structure": "a calculated one, made by putting other elements into a structure from the Materials Project or the Crystallography Open Database and relaxing it with the learned potential PET-OMat"}, "values": {"mean_charges_e": {"Na": 0.9, "Cu": 1.41, "F": -0.85}, "charges_of_unlike_sites_e": {"F1": -0.89, "F2": -0.81, "F3": -0.85}, "mean_basin_volumes_Å3": {"Na": 8.0, "Cu": 8.7, "F": 16.4}}, "ground_state": {"method": "r²SCAN+U", "program": "our DFT code", "energy_above_hull_meV_per_atom": 12, "magnetic_order": "ferromagnetic", "kind_of_order_is_decided_in_this_method": false}, "notes_on_the_results": {"notes": ["The remaining notes are on the crystal's structure and ground state.", "The crystal's relaxation began in space group Fm-3m with 15 atoms in the primitive cell, and didn't keep that symmetry.", "The magnetic order is undecided, since the lowest states are too close to rank with confidence.", "The gap depends on the order: in r²SCAN+U and on the same k-points, another state, with opposed spins and no net moment, has a gap that is 0.08 eV wider."]}, "run_times": {"this_property": ["Our DFT code, r²SCAN+U single point with Bader charges (15 atoms, 192 k-points, spin-polarised): 58 s on 4 vCPUs (Intel Xeon)."]}}